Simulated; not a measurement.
{"formula": "Tl5PaS6", "space_group": "C2/m", "property": "band gap", "method": {"name": "HSE06, without phonons or spin–orbit coupling", "program": "dft", "known_error": "In our tests HSE06 closed several narrow gaps, of up to 0.3 eV, and an optical one of 0.75 eV. A zero can also be false where the real crystal has a lower symmetry."}, "notes": ["The calculation keeps the crystal's symmetry, so it could miss a gap that needs orbitals or charges to order, or atoms to pair.", "The remaining notes are on the crystal's structure and ground state.", "Few compounds of Pa have been made, so a missing competing phase is likelier than usual."], "values": {"band_gap_eV": 0.0, "band_gap_with_spin_orbit_eV": null}, "structure": {"cell": {"a": 7.099, "b": 12.257, "c": 7.663, "beta": 106.75}, "sites": [["Tl", "2a", 0, 0, 0], ["Tl", "4g", 0, 0.3258, 0], ["Tl", "4h", 0, 0.1646, 0.5], ["Pa", "2d", 0, 0.5, 0.5], ["S", "4i", 0.2713, 0, 0.7214], ["S", "8j", 0.2219, 0.3474, 0.707]], "relaxed_in": "r²SCAN+rVV10", "starting_structure": "a calculated one from the Alexandria database"}, "ground_state": {"method": "r²SCAN+rVV10", "program": "dft", "energy_above_hull_meV_per_atom": 19, "band_gap_eV": 0.0, "band_gap_with_spin_orbit_eV": 0.0, "magnetic_order": "none"}, "notes_on_the_results": {"notes": ["HSE06 with spin–orbit coupling wasn't run, since so plain a metal would have no gap with it either."]}, "run_times": {"this_property": ["HSE06 single point with band energies (12 atoms, 63 k-points, bands at 15 k-points): 9.7 min on 16 vCPUs (Intel Xeon).", "HSE06 single point (12 atoms, 63 k-points): 2.9 min on 16 vCPUs (Intel Xeon).", "Together these used 3.4 vCPU-hours."]}}